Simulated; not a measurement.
{"formula": "V2Co3Pt", "space_group": "Cmmm", "property": "orbital make-up of the electronic states", "method": {"name": "r²SCAN, with Löwdin's projections of the states", "program": "our DFT code", "known_error": "In our tests on 61 crystals, our DFT code and VASP agreed within 0.05 eV on a centre and 1 point on a share nine times in ten, but another choice of orbitals often changes a share by 10 to 60% of itself, and typically moves a centre by 0.1 eV, or by 0.3 for an early metal's d and 0.7 for a metal's p."}, "notes": ["Our DFT code projects the states on free atoms' orbitals, made orthogonal by Löwdin's method, and our own script averages over energy, so counts and shares are approximate.", "A shell's centre is the mean energy of the middle 80% of its filled states, over all its element's atoms, and its marks are the means around their 10% and 90% points. Its count includes its share of the bonds, so a formally empty shell has one too.", "Energies are from the Fermi level, and states are counted down to −12 eV, or −17 for V 3d. A shell may have gaps between its marks, so its centre is a mean and needn't be a level. Weight in a distant band can pull a mark far out, and the centre too.", "Densities of states are of both spins, and are converged to about 5%, except beside narrow peaks and in dips. Those at the Fermi level are averaged over about 0.1 eV, so beside a steep edge they take in its tail.", "The rest of the states lies in shells that aren't named, such as most elements' outer s, or in no orbital, as between the atoms. Most metals' empty p shells aren't projected on, so their neighbours' counts and shares take in part of that weight.", "These states are calculated without spin–orbit coupling, which would split Pt 5d.", "The remaining notes are on the crystal's structure and ground state.", "r²SCAN puts the magnetic metals Cr, Fe and Co too low in energy beside many of their compounds, so one that has been made can seem unstable, most of all where that element is among its competing phases.", "r²SCAN can give a metal moments that are too large, or that the real one lacks, and can choose the wrong order."], "structure": {"cell": {"a": 3.807, "b": 11.22, "c": 3.427}, "sites": [["V", "4i", 0, 0.3356, 0], ["Co", "2c", 0.5, 0, 0.5], ["Co", "4j", 0, 0.1715, 0.5], ["Pt", "2a", 0, 0, 0]], "relaxed_in": "r²SCAN", "starting_structure": "a calculated one from the Alexandria database"}, "values": {"filled_shells": {"V 3d": {"electrons_per_atom": 3.9, "centre_eV": -2.17, "lower_mark_eV": -4.9, "upper_mark_eV": -0.5}, "Co 3d": {"electrons_per_atom": 7.8, "centre_eV": -2.41, "lower_mark_eV": -4.5, "upper_mark_eV": -0.7}, "Pt 5d": {"electrons_per_atom": 8.9, "centre_eV": -4.5, "lower_mark_eV": -5.9, "upper_mark_eV": -1.6}}, "states_at_the_fermi_level_per_eV_per_atom": 0.68, "mean_states_per_eV_per_atom_in_ranges_from_the_fermi_level": {"−1.5 to 0 eV": 1.24, "−0.3 to 0 eV": 0.76, "0 to 0.3 eV": 0.75, "0 to 1.5 eV": 1.2}, "shares_at_the_fermi_level_percent": {"Co 3d": 41, "V 3d": 40, "Pt 5d": 8, "the rest": 12}, "states_at_the_fermi_level_per_eV_per_atom_of_its_element": {"V 3d": 0.81, "Co 3d": 0.55, "Pt 5d": 0.31}}, "ground_state": {"method": "r²SCAN", "program": "our DFT code", "energy_above_hull_meV_per_atom": 126, "magnetic_order": "antiferromagnetic"}, "notes_on_the_results": {"notes": ["Within 1.5 eV of the Fermi level the density of states, per eV and atom and averaged over about 0.1 eV, is highest (1.87) at the upper end of that range. Within 1.5 eV of the Fermi level it is lowest (0.67) at +0.05 eV."]}, "run_times": {"this_property": ["Our DFT code, r²SCAN single point with density of states (12 atoms, 11×11×11 k-mesh, 20×20×20 k-mesh for the density of states, spin-polarised): 6.6 min on 16 vCPUs (Intel Xeon)."]}}